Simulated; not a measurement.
{"formula": "Hg2Tl6SeS2", "space_group": "C2/m", "property": "electric field gradients and quadrupole couplings", "method": {"name": "r²SCAN+rVV10", "program": "dft", "known_error": "These runs use's own PAW data, which differ from the ground state's."}, "notes": ["The gradients are for atoms at rest. Vzz is the tensor's principal value of largest size. A coupling is the size of eQVzz/h, for the isotope's tabulated quadrupole moment Q (Stone, IAEA, INDC(NDS)-0833, 2021). A site's number counts its element's sites in the structure's order.", "Spin–orbit coupling is left out, which can move the gradients at and beside Hg and Tl. In our tests it moved some heavy elements' by next to nothing, and Bi's in Bi₂Se₃ by over half.", "The remaining notes are on the crystal's structure and ground state.", "With spin–orbit coupling a gap in r²SCAN+rVV10 is usually too narrow, so it needn't be nearer the real one than the gap without."], "caution": "The crystal's structure or ground state is in some doubt; see the notes after the results.", "structure": {"cell": {"a": 7.422, "b": 12.981, "c": 7.456, "beta": 109.53}, "sites": [["Hg", "4g", 0, 0.1548, 0], ["Tl", "4i", 0.292, 0, 0.2827], ["Tl", "8j", 0.2611, 0.1638, 0.7348], ["Se", "2c", 0, 0, 0.5], ["S", "4h", 0, 0.3155, 0.5]], "relaxed_in": "r²SCAN+rVV10", "starting_structure": "a calculated one from the Alexandria database"}, "values": {"sites": {"Hg": {"Vzz_1e21_V_per_m2": 4.74, "asymmetry": 0.55, "Vzz_axis": "at 50° to its shortest bond (to Tl)", "isotope": "201Hg", "quadrupole_coupling_size_MHz": 44.3, "highest_NQR_line_MHz": 23.3}, "Tl1": {"Vzz_1e21_V_per_m2": 6.83, "asymmetry": 0.31}, "Tl2": {"Vzz_1e21_V_per_m2": 9.07, "asymmetry": 0.57}, "Se": {"Vzz_1e21_V_per_m2": 8.32, "asymmetry": 0.69}, "S": {"Vzz_1e21_V_per_m2": -2.98, "asymmetry": 0.42, "isotope": "33S", "quadrupole_coupling_size_MHz": 4.99, "highest_NQR_line_MHz": 2.57}}}, "ground_state": {"method": "r²SCAN+rVV10", "program": "dft", "energy_above_hull_meV_per_atom": 59, "magnetic_order": "none"}, "notes_on_the_results": {"notes": ["We haven't compared a gradient at Hg, Tl1 and Tl2 with measurement, so the known error doesn't cover it.", "The remaining notes are on the crystal's structure and ground state.", "In r²SCAN+rVV10, a gap as narrow as this crystal's is often half the real one, or less."]}, "run_times": {"this_property": ["r²SCAN+rVV10 single point with electric field gradients (11 atoms, 5×5×5 k-mesh): 28 s on 4 vCPUs (Intel Xeon)."]}}